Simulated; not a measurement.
{"formula": "ThNiAs", "space_group": "I4_1md", "property": "Bader charges", "method": {"name": "r²SCAN, with Bader's analysis of the density", "program": "our DFT code", "known_error": "In our tests on over 100 crystals, our DFT code's and VASP's mean charges of an element differed by 0.01 e in the median, and by about 0.3 e at most, in perchlorates, where our DFT code's match a calculation with all the electrons."}, "notes": ["A Bader charge is not an oxidation state: in a salt it's usually smaller, and in an alloy it also counts how the atoms share the space.", "Our own script averages the atoms' charges, and gives any maximum of the density on a bond between two like atoms of a non-metal or metalloid to those atoms.", "Electrons between the atoms, as in an electride, count as an atom's unless the density has a maximum there.", "The values leave out spin–orbit coupling."], "values": {"mean_charges_e": {"Th": 1.76, "Ni": -0.6, "As": -1.16}, "mean_basin_volumes_Å3": {"Th": 22.2, "Ni": 15.6, "As": 21.2}}, "structure": {"cell": {"a": 4.083, "c": 14.153}, "sites": [["Th", "4a", 0, 0, 0], ["Ni", "4a", 0, 0, 0.4148], ["As", "4a", 0, 0, 0.5823]], "relaxed_in": "r²SCAN", "starting_structure": "a calculated one from the Open Quantum Materials Database"}, "ground_state": {"method": "r²SCAN", "program": "our DFT code", "energy_above_hull_meV_per_atom": 0, "magnetic_order": "none"}, "run_times": {"this_property": ["Our DFT code, r²SCAN single point with Bader charges (6 atoms, 800 k-points): 41 s on 4 vCPUs (Intel Xeon)."]}}